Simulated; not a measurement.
{"material": "amorphous SiO₂/largely crystalline HfO₂ with an oxide layer of 50% Mo and 50% Tm", "family": "dipole layers between amorphous silica and largely crystalline hafnia", "design": {"dopant": "Mo", "codopant": "Tm", "share": 50}, "added_cations_1e14_per_cm2": {"Mo": 3.63, "Tm": 3.63}, "method": "Learned potentials made this structure. NEP89 quenched the two films, and PET-MAD relaxed them, and then, with every mass set to 25 u, melted the middle of the stack at 5000 K, held it at 3200 K for 4.5 ps, cooled it to 1400 K in 9 ps and then to 100 K, and relaxed it. r²SCAN in our DFT code at 500 eV (PAW, Γ point, dipole correction) then relaxed it for up to 12 steps, towards 0.12 eV/Å. Atoms tagged 0 stayed where the potentials put them, and those tagged 2 moved as one body. The undoped stacks' and crystalline oxides' values were calculated beforehand in our DFT code, with the same PAW files. A threshold shift is the vacuum step of a blank, which is the same stack with a layer of HfO₂, less this stack's. The learned potential is poor for open 4f shells, so it melted Lu in place of Tm, and only the DFT relaxation tells the two apart. There Tm is trivalent, with its 4f electrons held in the core, so their levels are left out of the gap.", "check_against_measurements": "This method missed its check: for six elements, differences between mean shifts were 0.32 V off, where 0.25 was allowed and predicting no change gives 0.44. That supports a large change's direction, and not its size. The other quantities are unchecked. No measured shift was compared for Mo. No measured shift was compared for Tm.", "limits": "There is no silicon channel, gate metal or fixed charge, and the layer was put at the interface by hand. The potentials have no explicit long-range electrostatics. PET-MAD's energies favour large dipoles more than r²SCAN's do, so it probably exaggerates differences between layers. The slab's free faces can set its gap. The melt's height is fixed by an assumed volume for each oxide, which the added thickness mostly repeats.", "note": "This is one small glass. Its step scatters from glass to glass by 0.6 to 1.2 V, depending on the layer, so only the mean of many is a prediction. A state's shares are as our DFT code divides it among the atoms, and another division would give other shares.", "caution": "Some of these results are doubtful; see the notes after them.", "zero_of_the_shifts": "The blank only adds HfO₂ to HfO₂, which should shift nothing, yet its vacuum step lies 0.26 ± 0.05 V from that of the stack with no layer, for an unknown cause. So the zero of these shifts is unsure by about that much, and those from the blank were mostly more negative than the measured ones. This layer's mean shift is negative from the blank and positive from the stack with no layer, so the calculation doesn't show which way it moves a threshold.", "threshold_shift_of_all_cells_V": {"mean": -0.023, "standard_error": 0.073, "cells": 126, "mean_from_the_stack_with_no_layer": 0.239}, "r2SCAN": {"vacuum_step_hafnia_less_silica_eV": -1.301, "slab_gap_eV": 2.849, "highest_filled_state_shares": {"Si": 0.0, "O": 0.95, "Hf": 0.04, "Mo": 0.0, "Tm": 0.0}, "lowest_empty_state_shares": {"Si": 0.0, "O": 0.36, "Hf": 0.04, "Mo": 0.59, "Tm": 0.02}, "threshold_shift_V": -0.674, "largest_force_left_eV_per_angstrom": 0.115, "dopants": {"Mo": {"effective_coordination_number": 4.04, "oxygen_bond_angstrom": 1.786, "share_of_its_oxygens_on_Si": 0.11, "share_of_its_oxygens_on_Hf": 0.5}, "Tm": {"effective_coordination_number": 6.08, "oxygen_bond_angstrom": 2.257, "share_of_its_oxygens_on_Si": 0.09, "share_of_its_oxygens_on_Hf": 0.59}}, "Si_O_Si_bridges": 46, "oxygens_on_one_Si": 4, "O_O_bonds": 0}, "structure_from_the_learned_potentials": {"cell_angstrom": [10.5, 10.5, 30.0], "elements": "Si Si O O O Si O Si Si O O Si O O Si O O O O O O Si O O Si Si Si Si O O O Si O O O O Si O Si O O O O O Si O O O Si O O Si O Si O O Si O O O Si O Si O O O O O Si O Si O O O O Hf O Hf O Hf O O Hf O Hf Hf O O Hf O O O Hf O Hf O Hf O O O Hf O Hf O Hf Hf O Hf O O O O O O O O O O O O Hf O O O O Hf Hf O O Hf O O O Hf Hf Hf O Hf O O Hf O O O O Mo Tm Tm O O O O O Tm Mo O O O Mo O O O O O O O O O Mo Tm", "tags": "01101100010001111011011010111101100111011111110010010011101000001100010021211111222212222112121221111122111221211121212122121212122221222111221111111111111111111111111111", "positions_angstrom": [[5.265, 9.789, 6.215], [7.6, 5.741, 9.245], [1.383, 6.07, 13.531], [4.364, 3.748, 6.619], [8.675, 5.236, 10.37], [1.406, 4.605, 12.827], [2.082, 4.79, 7.27], [4.171, 7.804, 8.228], [0.012, 1.104, 6.942], [3.76, 9.801, 11.892], [4.382, 6.175, 7.947], [0.307, 8.926, 5.95], [2.952, 1.602, 7.424], [8.189, 1.058, 12.404], [9.648, 8.378, 11.287], [8.156, 3.599, 12.683], [6.763, 5.876, 12.508], [5.263, 8.869, 7.592], [9.47, 2.708, 10.603], [10.144, 9.789, 11.877], [6.665, 4.502, 8.74], [4.127, 8.329, 11.385], [1.797, 2.937, 9.16], [0.81, 10.486, 6.053], [0.598, 10.145, 13.144], [8.231, 9.89, 6.187], [1.575, 7.424, 12.672], [6.882, 7.202, 11.636], [2.921, 4.184, 12.536], [1.668, 0.736, 12.565], [0.596, 0.721, 8.44], [6.896, 4.461, 13.212], [0.712, 3.731, 14.037], [3.448, 6.298, 5.579], [4.139, 8.991, 5.288], [8.265, 7.944, 12.015], [2.978, 0.659, 11.603], [6.885, 2.556, 10.602], [2.056, 1.378, 8.758], [3.037, 7.311, 12.003], [9.366, 8.37, 9.72], [1.391, 8.762, 13.563], [6.728, 6.838, 10.062], [5.51, 3.646, 13.01], [9.956, 4.229, 10.311], [3.942, 1.889, 11.928], [1.498, 8.148, 5.159], [10.365, 4.466, 8.746], [8.182, 2.378, 11.555], [6.758, 9.815, 5.528], [2.825, 8.132, 7.37], [5.906, 3.383, 9.643], [8.307, 6.558, 8.039], [2.994, 7.885, 5.762], [4.054, 8.128, 9.786], [2.683, 0.606, 10.004], [4.258, 3.46, 12.013], [8.932, 0.849, 6.578], [0.394, 7.374, 11.555], [9.318, 9.075, 5.261], [3.603, 5.219, 6.84], [0.397, 2.699, 6.831], [4.455, 2.186, 7.226], [5.073, 0.924, 6.389], [4.722, 4.031, 10.557], [0.558, 4.562, 11.455], [5.297, 2.321, 8.625], [10.45, 8.149, 7.368], [1.056, 3.74, 7.94], [5.609, 8.115, 11.971], [9.045, 8.014, 8.198], [8.076, 9.159, 7.62], [2.117, 5.685, 24.781], [2.104, 1.845, 20.899], [9.112, 5.685, 24.778], [9.175, 8.542, 19.404], [3.977, 9.886, 19.136], [3.877, 5.898, 20.685], [0.144, 4.678, 19.224], [7.378, 0.664, 20.727], [9.106, 2.876, 24.837], [2.111, 0.434, 24.787], [0.364, 1.726, 24.415], [0.368, 0.473, 22.832], [9.15, 3.285, 19.674], [9.119, 9.564, 23.318], [9.117, 0.436, 24.789], [0.363, 3.199, 23.029], [3.865, 6.975, 24.414], [9.094, 1.854, 21.105], [5.616, 9.798, 21.132], [5.614, 8.125, 24.841], [7.418, 5.975, 20.741], [5.61, 0.434, 24.774], [2.178, 8.464, 19.459], [7.372, 0.468, 22.831], [2.115, 4.312, 23.31], [6.792, 2.244, 15.554], [2.088, 4.615, 21.123], [7.492, 4.542, 19.297], [5.757, 3.449, 19.466], [6.432, 5.321, 17.088], [9.11, 4.31, 23.312], [7.35, 5.721, 22.831], [0.411, 5.982, 20.73], [3.751, 0.718, 20.71], [0.195, 2.104, 19.122], [5.608, 4.315, 23.314], [2.117, 2.877, 24.838], [7.454, 7.226, 18.894], [2.115, 8.127, 24.84], [3.974, 4.427, 19.268], [2.088, 9.796, 21.044], [5.677, 4.607, 21.202], [7.369, 8.445, 23.029], [9.117, 4.59, 21.255], [5.61, 5.683, 24.792], [0.188, 9.976, 19.018], [3.852, 0.466, 22.826], [9.1, 7.119, 20.893], [5.615, 9.556, 23.31], [5.607, 2.875, 24.838], [3.88, 7.345, 19.124], [3.866, 8.441, 23.021], [9.098, 9.83, 21.111], [3.86, 1.726, 24.407], [8.097, 6.63, 16.948], [3.862, 3.189, 23.013], [5.7, 7.093, 20.835], [7.364, 6.974, 24.416], [0.368, 8.445, 23.019], [0.369, 5.722, 22.826], [7.357, 3.195, 23.019], [0.334, 0.748, 20.653], [0.367, 6.979, 24.409], [2.116, 9.563, 23.312], [3.869, 5.718, 22.83], [5.613, 8.53, 19.409], [7.521, 2.0, 19.089], [3.243, 1.647, 18.65], [7.36, 1.728, 24.41], [9.12, 8.125, 24.841], [4.391, 4.116, 15.463], [7.129, 4.679, 14.784], [9.652, 2.674, 16.052], [5.947, 8.679, 15.444], [1.968, 3.404, 19.266], [8.266, 1.065, 14.495], [7.331, 9.855, 19.175], [8.529, 0.309, 16.552], [5.527, 2.774, 17.589], [0.455, 7.434, 19.233], [5.475, 1.828, 20.632], [10.43, 10.034, 16.685], [3.045, 0.368, 17.338], [4.499, 0.397, 16.383], [4.501, 8.092, 14.802], [1.487, 3.928, 16.9], [0.165, 4.023, 15.8], [2.196, 7.082, 20.978], [9.278, 8.224, 17.303], [6.559, 10.109, 14.62], [9.629, 5.453, 16.273], [1.695, 1.039, 16.46], [7.272, 7.423, 15.333], [2.189, 9.215, 17.415], [10.279, 0.082, 14.464], [5.895, 8.934, 17.252], [5.935, 3.873, 16.08], [6.714, 0.83, 17.342]]}, "structure_after_r2SCAN": {"cell_angstrom": [10.5, 10.5, 30.0], "elements": "Si Si O O O Si O Si Si O O Si O O Si O O O O O O Si O O Si Si Si Si O O O Si O O O O Si O Si O O O O O Si O O O Si O O Si O Si O O Si O O O Si O Si O O O O O Si O Si O O O O Hf O Hf O Hf O O Hf O Hf Hf O O Hf O O O Hf O Hf O Hf O O O Hf O Hf O Hf Hf O Hf O O O O O O O O O O O O Hf O O O O Hf Hf O O Hf O O O Hf Hf Hf O Hf O O Hf O O O O Mo Tm Tm O O O O O Tm Mo O O O Mo O O O O O O O O O Mo Tm", "tags": "01101100010001111011011010111101100111011111110010010011101000001100010021211111222212222112121221111122111221211121212122121212122221222111221111111111111111111111111111", "positions_angstrom": [[5.265, 9.789, 6.215], [7.594, 5.743, 9.249], [1.36, 6.048, 13.539], [4.364, 3.748, 6.619], [8.668, 5.241, 10.372], [1.38, 4.6, 12.808], [2.082, 4.79, 7.27], [4.171, 7.804, 8.228], [0.012, 1.104, 6.942], [3.744, 9.784, 11.894], [4.382, 6.175, 7.947], [0.307, 8.926, 5.95], [2.952, 1.602, 7.424], [8.107, 0.98, 12.323], [9.567, 8.39, 11.289], [8.102, 3.491, 12.821], [6.91, 5.839, 12.571], [5.263, 8.869, 7.592], [9.446, 2.733, 10.665], [10.149, 9.796, 11.799], [6.665, 4.502, 8.74], [4.058, 8.299, 11.384], [1.797, 2.937, 9.154], [0.81, 10.486, 6.053], [0.528, 10.112, 13.127], [8.231, 9.89, 6.187], [1.481, 7.399, 12.666], [6.841, 7.16, 11.674], [2.892, 4.183, 12.52], [1.639, 0.704, 12.614], [0.596, 0.721, 8.44], [6.877, 4.432, 13.316], [0.64, 3.693, 13.961], [3.448, 6.298, 5.579], [4.139, 8.991, 5.288], [8.153, 8.046, 12.008], [2.948, 0.646, 11.636], [6.862, 2.618, 10.636], [2.056, 1.378, 8.758], [2.885, 7.316, 11.886], [9.337, 8.356, 9.72], [1.317, 8.734, 13.557], [6.702, 6.8, 10.098], [5.47, 3.695, 13.001], [9.944, 4.237, 10.31], [3.919, 1.877, 11.968], [1.498, 8.148, 5.159], [10.365, 4.466, 8.746], [8.144, 2.367, 11.586], [6.758, 9.815, 5.528], [2.825, 8.132, 7.37], [5.887, 3.398, 9.643], [8.307, 6.558, 8.039], [2.994, 7.885, 5.762], [4.067, 8.145, 9.779], [2.652, 0.625, 10.035], [4.225, 3.454, 12.007], [8.932, 0.849, 6.578], [0.234, 7.323, 11.631], [9.318, 9.075, 5.261], [3.603, 5.219, 6.84], [0.397, 2.699, 6.831], [4.455, 2.186, 7.226], [5.073, 0.924, 6.389], [4.678, 4.019, 10.544], [0.565, 4.591, 11.42], [5.297, 2.321, 8.625], [10.45, 8.149, 7.368], [1.056, 3.74, 7.94], [5.494, 7.961, 12.036], [9.045, 8.014, 8.198], [8.076, 9.159, 7.62], [1.61, 5.17, 24.622], [1.588, 1.321, 20.745], [8.606, 5.169, 24.619], [8.66, 8.018, 19.209], [3.473, 9.392, 18.986], [3.367, 5.409, 20.524], [-0.375, 4.151, 19.079], [6.867, 0.138, 20.564], [8.599, 2.36, 24.678], [1.605, -0.081, 24.628], [-0.143, 1.211, 24.256], [-0.139, -0.043, 22.673], [8.631, 2.765, 19.522], [8.612, 9.048, 23.159], [8.611, -0.08, 24.63], [-0.144, 2.684, 22.87], [3.358, 6.459, 24.254], [8.581, 1.341, 20.952], [5.128, 9.267, 20.964], [5.107, 7.609, 24.682], [6.922, 5.461, 20.556], [5.103, -0.081, 24.615], [1.646, 7.961, 19.297], [6.866, -0.048, 22.672], [1.609, 3.797, 23.151], [6.507, 2.079, 15.423], [1.579, 4.105, 20.964], [6.953, 4.016, 19.132], [5.22, 2.921, 19.365], [5.848, 5.059, 16.999], [8.603, 3.794, 23.153], [6.844, 5.206, 22.672], [-0.106, 5.47, 20.563], [3.248, 0.21, 20.572], [-0.32, 1.575, 18.971], [5.101, 3.799, 23.155], [1.61, 2.361, 24.679], [6.984, 6.735, 18.698], [1.608, 7.611, 24.68], [3.468, 3.939, 19.126], [1.592, 9.276, 20.898], [5.17, 4.098, 21.048], [6.862, 7.93, 22.87], [8.599, 4.077, 21.093], [5.103, 5.167, 24.633], [-0.256, 9.439, 18.877], [3.346, -0.05, 22.667], [8.591, 6.612, 20.72], [5.109, 9.041, 23.151], [5.1, 2.359, 24.679], [3.373, 6.86, 18.983], [3.359, 7.926, 22.862], [8.589, 9.307, 20.931], [3.353, 1.21, 24.248], [7.569, 6.224, 16.603], [3.355, 2.674, 22.854], [5.213, 6.576, 20.655], [6.857, 6.459, 24.256], [-0.139, 7.93, 22.86], [-0.138, 5.207, 22.667], [6.85, 2.679, 22.86], [-0.176, 0.231, 20.505], [-0.139, 6.463, 24.25], [1.61, 9.047, 23.153], [3.362, 5.203, 22.671], [5.129, 8.013, 19.238], [6.981, 1.503, 18.958], [2.91, 1.201, 18.574], [6.853, 1.213, 24.25], [8.613, 7.609, 24.682], [4.026, 3.78, 15.251], [6.973, 4.605, 14.921], [9.314, 2.454, 15.646], [5.466, 8.469, 15.289], [1.467, 2.886, 19.114], [8.061, 0.913, 14.429], [6.825, 9.374, 18.976], [8.259, 0.111, 16.493], [5.08, 2.409, 17.404], [-0.06, 6.906, 19.044], [4.981, 1.311, 20.547], [10.051, 9.614, 16.584], [2.651, -0.097, 17.266], [4.074, -0.023, 16.253], [4.03, 8.046, 14.504], [1.082, 3.529, 16.84], [-0.129, 3.799, 15.646], [1.672, 6.576, 20.807], [8.736, 7.817, 17.081], [6.257, 9.979, 14.771], [9.34, 5.202, 16.14], [1.291, 0.657, 16.478], [6.751, 7.206, 15.071], [1.759, 8.764, 17.258], [10.082, -0.071, 14.396], [5.359, 8.416, 17.095], [5.515, 3.569, 16.0], [6.32, 0.46, 17.109]]}, "notes_on_the_results": {"known_limit": "Where our DFT code holds a lanthanide's 4f shell in the core, it uses pslibrary's PAW files with an added f projector. That projector was set by agreement with VASP, so a repeat in VASP isn't wholly independent. "}, "run_times": ["melt and quench of 2 cells with the learned potential PET-MAD, 64 runs (170 atoms): 2,460 to 6,256 s each on 4 vCPUs (AMD EPYC, Intel Xeon).", "r²SCAN relaxation in our DFT code, 127 runs (170 atoms): 142 to 1,276 s each on 16 vCPUs (AMD EPYC, Intel Xeon).", "HSE06 single point in our DFT code, 4 runs (170 atoms): 620 to 1,234 s each on 16 vCPUs (AMD EPYC, Intel Xeon)."]}